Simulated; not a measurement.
{"formula": "Rb2FePu3O12", "space_group": "C2/m", "property": "refractive index and optical absorption", "method": {"name": "r²SCAN by independent particles, moved to HSE06's gap, without excitons, local fields, phonons or spin–orbit coupling", "program": "dft", "known_error": "We have no test on magnets, and in our tests on 54 other crystals with direct gaps over 1.2 eV, it missed the refractive index measured below the gap by 3% on average."}, "notes": ["Spin–orbit coupling, which is left out, splits a partly filled f shell, and may change the gap and this spectrum markedly.", "The onsets share the error of HSE06's gap. We have no test on such magnets, and in our tests on four magnetic dioxides of actinides HSE06 missed the measured gap by 0.3 eV on average.", "Coordinates of k are in the reciprocal axes of the conventional cell.", "The remaining notes are on the crystal's structure and ground state.", "A partly filled 5f shell has several states in r²SCAN, and a calculation can end in one that is up to 0.1 eV per atom above the lowest, with another gap and another ranking of the magnetic orders. An order of the 5f electrons can distort a crystal far more here than it really does: in our tests it strained a cubic one by 3.5%.", "r²SCAN puts the filled 5f levels of plutonium too high and the empty ones too low, so the real gap may be much wider than r²SCAN's, as it was by 1.5 to 2 eV in our tests of three dioxides.", "With spin–orbit coupling a gap in r²SCAN is usually too narrow, so it needn't be nearer the real one than the gap without.", "r²SCAN can choose the wrong magnetic order, or give one to a crystal that really has none."], "caution": "Some of these results are doubtful; see the notes after them.", "structure": {"cell": {"a": 12.404, "b": 7.784, "c": 7.409, "beta": 121.16}, "sites": [["Rb", "4i", 0.3577, 0, 0.6059], ["Fe", "2a", 0, 0, 0], ["Pu", "2c", 0, 0, 0.5], ["Pu", "4e", 0.25, 0.25, 0], ["O", "4i", 0.0548, 0, 0.2929], ["O", "4i", 0.3249, 0, 0.0711], ["O", "8j", 0.127, 0.184, 0.0633], ["O", "8j", 0.1283, 0.1832, 0.6631]], "relaxed_in": "r²SCAN", "starting_structure": "a calculated one from the Alexandria database"}, "values": {"refractive_index_at_long_wavelengths": 2.3, "electronic_permittivity": 5.3, "refractive_index_at_589_nm": 2.73, "refractive_index_at_589_nm_by_polarisation": {"at 8° from a": 2.52, "nearly perpendicular to the ab plane": 2.6, "along b": 3.06}, "birefringence_at_long_wavelengths": 0.149, "birefringence_at_589_nm": 0.544, "abbe_number": null, "onset_of_direct_absorption_at_1_per_μm_eV": 2.16, "onset_above_band_gap_eV": 0.0, "onset_of_direct_absorption_at_10_per_μm_eV": 2.32, "direct_absorption_at_589_nm_per_μm": 0, "efficiency_of_an_ideal_solar_cell_0.5_μm_thick_by_direct_absorption_percent": 19.4}, "ground_state": {"method": "r²SCAN", "program": "dft", "energy_above_hull_meV_per_atom": 79, "magnetic_order": "ferromagnetic"}, "notes_on_the_results": {"notes": ["Every transition is moved up by 1.34 eV, which makes the least direct gap 2.16 eV, as in HSE06. That is also its band gap.", "The transition across r²SCAN's least direct gap, at the zone-boundary point k = (0.5, 0.5, 0), is weak: its Kane energy 2|p|²/m is 0.11 eV, as a mean over polarisations. The first transition at that point whose mean Kane energy is 1 eV or more lies 2.23 eV higher.", "Some polarisation reaches 1 per μm at 2.16 eV, and at 2.29 eV all of them do, a spread of 0.13 eV. The first polarisation lies along b and the last at 29° from a, 90° apart.", "Up to 9 eV, the mean ε₂, smoothed by 0.1 eV, has peaks of 3.0 at 2.4 eV, 5.5 at 3.8 eV and 4.6 at 6.6 eV.", "The mean index doesn't rise from 656 nm to 486, where it is 2.55 and 2.36, so it has no Abbe number.", "Sunlight (AM1.5G) offers 11.4 mA/cm² above the band gap of 2.16 eV, of which a film 500 nm thick on a mirror, with no reflection at its front, absorbs 11.3. With only the radiative loss of a perfect absorber with that gap, a film's efficiency would be 19.4%. That is as uncertain as the absorption near the edge.", "The shift exceeds the gap that it corrects, so the strength of the absorption near the edge is uncertain. Where that absorption is strong, the index is uncertain too, even at long wavelengths. In a magnet one shift for all transitions is crude, and those within an ion's own shell, which colour many such crystals, are missing. With Pu, spin–orbit coupling could lower the edge by anything from almost nothing to about 1.2 eV, and no value from this spectrum is corrected for that. If p, d or f levels of Pu form a band edge, spin–orbit coupling mixes them, which can brighten a weak or forbidden transition, though not one that parity forbids, and can shrink the spread between polarisations. r²SCAN misplaces the f levels of Pu, so the transitions from or to them are unreliable.", "The remaining notes are on the crystal's structure and ground state.", "The crystal's relaxation began in space group R-3m with 18 atoms in the primitive cell, and didn't keep that symmetry.", "The ground state's moments on plutonium are the spins alone, without the orbital moments that spin–orbit coupling brings. The real moments on plutonium, and their order, may be quite different, or they may vanish."]}, "run_times": {"this_property": ["HSE06 single point with band energies, 2 runs (18 atoms, 3×3×3 k-mesh, bands at 8 k-points, spin-polarised): 9.9 to 11 min each on 16 vCPUs.", "PBEsol+U single point, 2 runs (18 atoms, 2×2×2 k-mesh, spin-polarised): 26 to 35 s each on 4 vCPUs (Intel Xeon).", "PBEsol+U search for the lowest filling of the orbitals (18 atoms, 2×2×2 k-mesh, spin-polarised, light settings): 5.4 min on 4 vCPUs (Intel Xeon).", "r²SCAN single point with independent-particle optics, 2 runs (18 atoms, 5×5×5 k-mesh, spin-polarised): 95 s (1 k-point for the optics, 66 empty bands) and 8.0 min (103 empty bands, k·p interpolation between the k-points) on 16 vCPUs (AMD EPYC).", "Together these used 8.7 vCPU-hours."]}}